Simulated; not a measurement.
{"formula": "Na2PbHfTe4", "space_group": "P2/m", "property": "band gap", "method": {"name": "HSE06, without phonons or spin–orbit coupling, but for the values that name the coupling", "program": "dft", "known_error": "In our tests on 27 semiconductors to which it gave under 1 eV, HSE06 missed the measured gap by 0.2 eV on average."}, "notes": ["The change that spin–orbit coupling makes to the gap is from HSE06 made self-consistent with it.", "In our tests on 16 gaps under 4 eV, HSE06 with the coupling was 0.2 eV narrower than measured on average, and it can be 1 eV narrower in an ionic crystal.", "Coordinates of k are in the reciprocal axes of the conventional cell."], "values": {"band_gap_eV": 0.74, "gap_type": "indirect", "valence_top_at": "zone-boundary point k = (0.5, 0, 0)", "conduction_bottom_at": "zone-boundary point k = (0.5, 0, −0.5)", "least_direct_gap_eV": 0.89, "least_direct_gap_at": "zone-boundary point k = (0.5, 0, 0)", "band_gap_with_spin_orbit_eV": 0.61, "least_direct_gap_with_spin_orbit_eV": 0.75}, "structure": {"cell": {"a": 7.747, "b": 4.304, "c": 7.738, "beta": 107.82}, "sites": [["Na", "1a", 0, 0, 0], ["Na", "1e", 0.5, 0.5, 0], ["Pb", "1f", 0, 0.5, 0.5], ["Hf", "1g", 0.5, 0, 0.5], ["Te", "2m", 0.273, 0, 0.7346], ["Te", "2n", 0.2801, 0.5, 0.2771]], "relaxed_in": "r²SCAN+rVV10", "starting_structure": "a calculated one from the Alexandria database"}, "ground_state": {"method": "r²SCAN+rVV10", "program": "dft", "energy_above_hull_meV_per_atom": 31, "band_gap_eV": 0.44, "band_gap_with_spin_orbit_eV": 0.32, "magnetic_order": "none"}, "notes_on_the_results": {"notes": ["The coupling changes the ground state's gap by at most a third, and on average narrows its direct gaps by under a third of the least one, so the bands are taken not to be inverted by it."]}, "run_times": {"this_property": ["HSE06 single point with band energies, 3 runs (8 atoms): from 10 s (45 k-points, bands at 5 k-points) to 35 s (72 k-points, bands at 3 k-points) on 16 vCPUs, summing to 57 s.", "HSE06+SOC single point with band energies (8 atoms, 45 k-points, bands at 2 k-points): 2.9 min on 32 vCPUs (Intel Xeon).", "Together these used 1.8 vCPU-hours."]}}